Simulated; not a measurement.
{"film": "hydrogenated amorphous silicon carbide (SiC:H) with 42% H", "guest": "K", "charge": "+1", "method": "Plane-wave PAW DFT in our DFT code, at Γ, in fixed periodic cells with one added atom of the guest. Many starts were proposed by a learned potential, and r²SCAN found every structure here, with a cutoff of 330 eV, coarse grids and a held total spin. Energies are single points at those structures, with a free spin and the program's search for lower electronic states, in r²SCAN, r²SCAN+rVV10 and PBEsol at 570 eV, and in HSE06 and DD-PBE0 at 510 eV. (The cutoffs are smooth, and the program's warnings quote their upper ends, 10% higher.) Another method may prefer another site, spin or path than r²SCAN's. DD-PBE0 is PBE0 with 1/ε∞ of exact exchange, here 0.24. A full shell with a wide gap was tested for a magnetic state only in r²SCAN. There is no spin–orbit coupling, and no thermal or zero-point term. A cell's highest filled and lowest empty Kohn–Sham levels are given where they lie at the guest, shifted for its images, which can put them outside the gap.", "cells": "The film is modelled by 5 periodic cells, with no surface, which were chosen from 12 for a low energy and a wide gap. Each was built from chosen groups, with no dangling bond, by Wooten, Winer and Weaire's bond switching on our own rough springs, at a chosen 1.95 g/cm³, so its chemistry is assumed, and a deposited film has more defects. The learned potential PET-MAD-S 1.6 then relaxed each, with or without a brief anneal, and kept whichever of 70 or more local disturbances lowered it, and r²SCAN+rVV10 relaxed it to zero stress. This record uses 3 of them.", "check_against_measurements": "This film and charge haven't been checked. In the method's main check, which it missed, singly charged ions' barriers in SiO₂ and As₂Se₃ were about a quarter too low. Six looser comparisons were from 56% too low to 31% too high, and four disputed or doubtful measurements were missed by factors of 2 to 9.", "known_errors": "Cells' barriers scatter by a median 21% of their mean. A missed chain leaves a barrier too high, and a missed site too low. Searched twice as hard from another seed, 11 barriers under 2.8 eV moved by a mean of 7% (37% at worst). Higher ones are usually too high: 11 moved by a mean of 12% (39% at worst), mostly downwards. The RPA, at r²SCAN's structures, differed from 113 full shells' barriers by a mean of 4%, and VASP's r²SCAN from 14 barriers by 1%. In cells four times as large, 9 barriers at charge +1 moved by a mean of 1.4%, and 3 other saddles weren't found again. Real films have rarer and deeper traps, and other defects, than a few small cells do.", "film_alone": {"atoms_in_a_cell": {"Si": 40, "C": 44, "H": 60}, "density_g_per_cm3": 1.98, "r²SCAN_permittivity_at_Γ_as_a_median_of_three_cells": {"static": 5.76, "optical": 4.25}, "gap_at_Γ_eV": {"r²SCAN": 3.09, "r²SCAN+rVV10": 3.06, "PBEsol": 2.67, "HSE06": 3.7, "DD-PBE0": 4.37}}, "definitions": "A cell's barrier is the highest top on the lowest chain of hops found that takes the guest from its lowest site to a site at least 10 Å away, and counts from the lowest site. The search, in r²SCAN, pulled the guest from the low sites in many directions, ran elastic bands between some of them, converged the saddles that mattered, and relaxed to both sides of each. The other methods were run only at the first site and r²SCAN's one or two highest tops, so they can miss their own highest. It's that atom's own barrier, with no field and no other defect. The charge is the whole cell's, and the barrier has no correction for its images. The film's strain energy is that of its atoms as they stand, with the guest taken away, over the untouched film. Its lasting change compares the last site with the first, each emptied and relaxed. Two of the film's atoms count as bonded up to 0.33 Å over their covalent radii's sum, unless both are Si, Ge, B or P and they share two or more N, O or C neighbours. A bond is listed as broken or made only if their distance also changes by over 0.5 Å, and a metal's contacts with metals, Si or Ge aren't listed.", "this_charge's_mean_energy_over_the_stablest_at_mid-gap_eV": {"r²SCAN": 0.0, "HSE06": 0.0}, "mean_barrier_eV": {"r²SCAN": 1.57, "r²SCAN+rVV10": 1.58, "PBEsol": 1.34, "HSE06": 1.51, "DD-PBE0": 1.51}, "methods_spread_percent_of_r²SCAN's": 15, "methods_agree_on_the_cells'_order": true, "rates": {"about": "log₁₀ of the rate a second of such a move, from each method's mean barrier, with an assumed prefactor of 10¹³ a second, no field, and the film and the charge unchanged. An error of 0.2 eV is 1.5 powers of ten at 400 °C.", "100 °C": {"r²SCAN": -8.2, "r²SCAN+rVV10": -8.3, "PBEsol": -5.1, "HSE06": -7.4, "DD-PBE0": -7.4, "r²SCAN's_slowest_and_fastest_cells": [-15.8, 2.2]}, "400 °C": {"r²SCAN": 1.2, "r²SCAN+rVV10": 1.2, "PBEsol": 3.0, "HSE06": 1.7, "DD-PBE0": 1.7, "r²SCAN's_slowest_and_fastest_cells": [-3.0, 7.0]}}, "by_cell": {"cell 1": {"search": "314 pulls and 7 bands met 57 sites and 30 converged saddles, in 14,372 force calls, of which the last 7,086 gained little or nothing.", "barrier_eV": {"r²SCAN": 2.13, "r²SCAN+rVV10": 2.12, "PBEsol": 1.84, "HSE06": 2.09, "DD-PBE0": 2.09, "RPA on r²SCAN's orbitals, at Γ only, with a screening cutoff of 400 eV": 2.11}, "r²SCAN": {"lowest_site": {"film's_bonds_changed": {"broken": {"Si–C": 3, "Si–H": 1}, "made": {"Si–C": 2, "C–H": 1}}, "neighbours_Å": "H 2.31, H 2.48, H 2.60, H 2.66, H 2.67, H 2.73, H 2.82, H 2.82, H 2.91", "cell's_moment_μB": 0, "film's_strain_energy_eV": -0.55, "atoms_within_3.6_Å_of_the_guest_xyz": "H 1.50 0.52 -1.67; H -2.14 -1.23 0.32; H -0.49 0.50 2.50; H 1.42 1.24 1.88; H 1.09 -1.90 1.53; H -1.11 2.50 0.11; H -0.61 2.01 -1.87; H -2.47 1.34 0.22; H 1.62 2.41 -0.26; H -1.20 -1.13 2.43; H 3.09 0.16 0.43; C -0.68 -0.41 3.07; H -2.53 0.71 -1.80; C -2.20 2.38 0.07; H 1.17 -1.60 -2.60; H -1.83 -0.59 -2.74; H 3.13 -0.88 -0.95; C -2.73 -0.29 -2.19; Si -3.09 -1.51 -0.81; Si 1.58 1.46 -2.82"}, "highest_top": {"distance_from_the_lowest_site_Å": 4.9, "film's_bonds_changed_since_then": "none", "neighbours_Å": "H 2.14, H 2.21, H 2.27, H 2.64, H 2.93, H 2.94", "cell's_moment_μB": 0, "film's_strain_energy_eV": 0.81, "atoms_within_3.6_Å_of_the_guest_xyz": "H -1.89 -0.53 -0.86; H 0.45 0.07 2.16; H 0.77 -0.32 -2.11; C 1.37 0.64 2.11; H -2.31 1.27 -0.11; C 1.67 0.28 -2.16; C -2.11 -1.58 -0.86; H -1.26 -2.17 -1.21; H -0.50 -2.42 1.57; H -0.97 2.52 1.16; H -1.19 -1.09 2.50; Si 1.82 2.07 -1.66; Si 1.53 2.42 1.52; C -1.41 -2.07 2.07; H 1.90 -2.58 -1.12; Si 2.94 -0.32 1.71; C -0.15 3.24 1.20; C 2.58 2.42 -0.02; Si -2.81 -2.04 0.80"}, "hops": [{"top_eV": 2.13, "neighbours_at_the_top_Å": "H 2.14, H 2.21, H 2.27, H 2.64, H 2.93, H 2.94", "next_site_eV": 0.21, "neighbours_there_Å": "H 2.36, H 2.52, H 2.54, H 2.68, C 3.02, C 3.11, Si 3.20", "guest_moves_Å": 7.0, "film's_largest_move_Å": 0.4, "lesser_sites_passed": 5}, {"top_eV": 0.4, "neighbours_at_the_top_Å": "H 2.36, H 2.52, H 2.54, H 2.68, C 3.01, C 3.11, Si 3.19", "next_site_eV": 0.21, "neighbours_there_Å": "H 2.36, H 2.52, H 2.54, H 2.68, C 3.01, C 3.11, Si 3.20", "guest_moves_Å": 0.0, "film's_largest_move_Å": 1.8}, {"top_eV": 2.04, "neighbours_at_the_top_Å": "H 2.04, H 2.23, H 2.31, H 2.53, H 2.62, C 2.64, Si 2.76, H 2.77, C 3.04", "next_site_eV": 0.25, "neighbours_there_Å": "H 2.26, H 2.33, H 2.44, H 2.54, H 2.61, H 2.86", "guest_moves_Å": 5.7, "film's_largest_move_Å": 0.3}], "film's_bonds_changed_at_the_end": "none", "lasting_change_in_the_film_eV": 0.0}}, "cell 2": {"search": "88 pulls and 1 bands met 27 sites and 14 converged saddles, in 4,479 force calls, of which the last 3,936 gained little or nothing.", "barrier_eV": {"r²SCAN": 1.78, "r²SCAN+rVV10": 1.79, "PBEsol": 1.51, "HSE06": 1.68, "DD-PBE0": 1.68}, "r²SCAN": {"lowest_site": {"film's_bonds_changed": "none", "neighbours_Å": "H 2.42, H 2.48, H 2.50, H 2.56, H 2.59, H 2.60, H 2.85", "cell's_moment_μB": 0, "film's_strain_energy_eV": 0.27, "atoms_within_3.6_Å_of_the_guest_xyz": "H -0.18 1.74 1.67; H -0.39 -1.79 1.67; H 0.73 -0.76 -2.27; H 1.53 -1.78 -1.04; H 1.71 1.94 -0.03; H -2.26 -1.29 0.03; H -1.20 2.34 -1.10; C 1.62 -1.34 -2.04; H 1.79 -0.57 2.29; H -1.79 0.87 -2.20; C -0.91 2.54 1.58; C 0.33 -2.60 1.80; H -1.64 -0.84 -2.61; H 0.99 1.15 -2.82; Si -2.03 2.54 0.12; Si -3.23 -0.44 -0.74; C -2.36 -0.05 -2.37; H -0.58 -3.37 -0.61; C -3.33 1.19 0.19; H 3.30 -1.38 0.08"}, "highest_top": {"distance_from_the_lowest_site_Å": 9.6, "film's_bonds_changed_since_then": "none", "neighbours_Å": "H 2.10, H 2.19, H 2.39, H 2.48, H 2.64, Si 2.84, H 2.89, C 3.28", "cell's_moment_μB": 0, "film's_strain_energy_eV": 1.08, "atoms_within_3.6_Å_of_the_guest_xyz": "H 1.85 0.16 -0.98; H 0.36 1.25 1.77; H -0.13 -0.70 -2.28; H -1.76 -0.52 -1.68; H -0.39 -1.25 2.29; C -2.44 -0.60 -0.83; Si -2.00 -1.97 0.42; H 0.08 -2.80 -0.69; Si 2.78 0.88 -0.10; H 2.24 -0.93 1.70; C -1.44 -1.50 2.15; H 2.10 0.73 2.16; Si -0.75 2.16 2.11; Si -2.97 1.10 -0.07; C 2.76 0.02 1.63; H 1.55 -0.50 -2.80; C 0.53 -0.70 -3.14; C -1.88 2.61 0.64; C -0.95 -3.17 -0.58; H 1.70 2.69 1.25; C 2.35 2.62 0.38; H -1.54 2.46 -2.04"}, "hops": [{"top_eV": 0.77, "neighbours_at_the_top_Å": "H 2.17, H 2.24, H 2.34, H 2.62, H 2.72", "next_site_eV": 0.09, "neighbours_there_Å": "H 2.30, H 2.31, H 2.33, H 2.38, H 2.59, H 2.64, H 2.73, H 2.83", "guest_moves_Å": 4.4, "film's_largest_move_Å": 1.6}, {"top_eV": 0.73, "top_is": "a site with next to no barrier beside it", "neighbours_at_the_top_Å": "H 2.20, H 2.25, H 2.41, H 2.46, H 2.51, H 2.59, H 2.78", "next_site_eV": 0.09, "neighbours_there_Å": "H 2.30, H 2.31, H 2.32, H 2.38, H 2.59, H 2.63, H 2.74, H 2.83", "guest_moves_Å": 0.0, "film's_largest_move_Å": 1.8, "lesser_sites_passed": 1}, {"top_eV": 0.7, "neighbours_at_the_top_Å": "H 2.16, H 2.16, H 2.44, H 2.48, H 2.54, H 2.62, H 2.69", "next_site_eV": 0.33, "neighbours_there_Å": "H 2.34, H 2.39, H 2.42, H 2.47, H 2.50, H 2.56, H 2.74, H 2.94", "guest_moves_Å": 2.9, "film's_largest_move_Å": 0.4}, {"top_eV": 1.78, "neighbours_at_the_top_Å": "H 2.10, H 2.19, H 2.39, H 2.48, H 2.64, Si 2.84, H 2.89, C 3.28", "next_site_eV": 0.18, "neighbours_there_Å": "H 2.27, H 2.45, H 2.61, H 2.69, H 2.70, H 2.74, H 2.81, H 2.87, H 2.90", "guest_moves_Å": 4.4, "film's_largest_move_Å": 0.3}], "film's_bonds_changed_at_the_end": "none", "lasting_change_in_the_film_eV": 0.0}}, "cell 3": {"search": "130 pulls and 3 bands met 20 sites and 10 converged saddles, in 4,045 force calls, of which the last 3,681 gained little or nothing.", "barrier_eV": {"r²SCAN": 0.8, "r²SCAN+rVV10": 0.81, "PBEsol": 0.68, "HSE06": 0.75, "DD-PBE0": 0.75}, "r²SCAN": {"lowest_site": {"film's_bonds_changed": "none", "neighbours_Å": "H 2.55, H 2.59, H 2.60, H 2.78, H 2.84, H 2.92, H 2.92", "cell's_moment_μB": 0, "film's_strain_energy_eV": 0.1, "atoms_within_3.6_Å_of_the_guest_xyz": "H 0.77 2.39 -0.44; H 0.90 -2.39 -0.45; H -1.23 -2.20 0.65; H -1.98 -1.67 -1.00; H 0.45 -0.98 -2.62; H -1.63 2.27 -0.84; H -2.02 -0.26 -2.09; H 0.24 2.84 1.15; H 2.80 1.25 -0.45; H 0.61 -1.49 2.71; C 0.52 3.26 0.17; C -2.43 -1.25 -1.90; H 2.34 0.32 2.40; H 0.41 2.55 -2.29; C 1.52 -2.94 -1.17; H -1.28 0.53 3.26"}, "highest_top": {"distance_from_the_lowest_site_Å": 2.5, "film's_bonds_changed_since_then": "none", "neighbours_Å": "H 2.19, H 2.23, H 2.33, H 2.47, H 2.51, H 2.52, H 2.76", "cell's_moment_μB": 0, "film's_strain_energy_eV": 0.53, "atoms_within_3.6_Å_of_the_guest_xyz": "H 0.94 -1.95 -0.34; H -1.96 -1.05 0.06; H 0.89 2.15 0.19; H -1.27 1.44 1.55; H -1.99 0.69 -1.37; H 2.28 1.04 -0.14; C 1.82 2.02 -0.33; H 1.14 1.41 2.09; C -2.09 -2.07 0.41; H -1.51 -2.24 1.32; H 1.65 2.10 -1.41; C -1.89 0.60 -2.45; H -1.11 1.29 -2.79; H -0.11 -1.38 -3.03; H -0.67 3.33 -0.54; Si -0.85 2.84 1.91"}, "hops": [{"top_eV": 0.8, "neighbours_at_the_top_Å": "H 2.19, H 2.23, H 2.33, H 2.47, H 2.51, H 2.52, H 2.76", "next_site_eV": 0.32, "neighbours_there_Å": "H 2.42, H 2.42, H 2.60, H 2.70, H 2.80, H 2.81", "guest_moves_Å": 7.0, "film's_largest_move_Å": 0.3, "lesser_sites_passed": 2}, {"top_eV": 0.41, "neighbours_at_the_top_Å": "H 2.42, H 2.43, H 2.59, H 2.72, H 2.79, H 2.80", "next_site_eV": 0.32, "neighbours_there_Å": "H 2.43, H 2.43, H 2.59, H 2.73, H 2.77, H 2.85", "guest_moves_Å": 0.1, "film's_largest_move_Å": 1.8}, {"top_eV": 0.41, "neighbours_at_the_top_Å": "H 2.46, H 2.46, H 2.58, H 2.73, H 2.79, H 2.93", "next_site_eV": 0.32, "neighbours_there_Å": "H 2.43, H 2.43, H 2.59, H 2.73, H 2.78, H 2.85", "guest_moves_Å": 0.0, "film's_largest_move_Å": 1.8}, {"top_eV": 0.61, "neighbours_at_the_top_Å": "H 2.35, H 2.38, H 2.40, H 2.47, H 2.50", "next_site_eV": 0.0, "neighbours_there_Å": "H 2.55, H 2.59, H 2.60, H 2.78, H 2.84, H 2.92, H 2.92", "guest_moves_Å": 4.7, "film's_largest_move_Å": 0.3}], "film's_bonds_changed_at_the_end": "none", "lasting_change_in_the_film_eV": 0.0}}}, "run_times": ["further relaxations at one charge, in r²SCAN at the searches' cutoff, in our DFT code, 3 runs (145 atoms): 636 to 740 s each on 8 vCPUs (AMD EPYC).", "a stretch of the search for hops, in r²SCAN at the searches' cutoff, in our DFT code, 5 runs (145 atoms): 1,740 to 7,465 s each on 8 vCPUs (AMD EPYC).", "a stretch of the search for hops, in r²SCAN at the searches' cutoff, in our DFT code (145 atoms): 791 s on one H100.", "single points in r²SCAN, with the search for lower states, in our DFT code, 9 runs (144 to 145 atoms): 82 to 429 s each on 8 vCPUs (AMD EPYC, AMD EPYC 9755, Intel Xeon).", "single points in r²SCAN, then r²SCAN+rVV10, then PBEsol, with the search for lower states, in our DFT code, 8 runs (145 atoms): 74 to 115 s each on 8 vCPUs (AMD EPYC, Intel Xeon).", "single points in HSE06, then DD-PBE0, with the search for lower states, in our DFT code, 6 runs (145 atoms): 12 to 23 s each on one H200.", "single points in HSE06, then DD-PBE0, with the search for lower states, in our DFT code, 2 runs (145 atoms): 17 to 21 s each on one H100.", "relaxations of the film with the guest taken out, in r²SCAN at the searches' cutoff, in our DFT code, 3 runs (144 atoms): 147 to 317 s each on 4 vCPUs (AMD EPYC, Intel Xeon).", "single point with r²SCAN, then the RPA, in our DFT code (145 atoms): 36 s on one H200.", "single point with r²SCAN, then the RPA, in our DFT code, 2 runs (145 atoms): 35 to 37 s each on one H100."]}